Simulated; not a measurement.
{"formula": "Ca4Al3CrSiBO14", "space_group": "P1", "property": "dielectric response", "method": {"name": "r²SCAN+U (U = 1 eV on Cr) finite displacements for the vibrations and the Born charges, by forces and Berry phases, and HSE06 perturbation theory for the electronic permittivity, at 0 K, in its magnetic order", "program": "dft", "known_error": "In our tests of this method on magnetic insulators in which HSE06 gave a value, most of them with a U, the electronic permittivity was typically 5% from the measured one (12 crystals, whose mean errors reached 10%), and the static one typically 7% (15, many measured at room temperature, whose mean errors reached 21%)."}, "notes": ["Perturbation theory here doesn't take r²SCAN with spin, so the electronic permittivity is HSE06's, on the same structure.", "The indices and the reflectance, at normal incidence, hold well below the gap and above the vibrations, and the polarisability is by Clausius and Mossotti's relation. A single permittivity is a mean over directions, and the single index and the reflectance follow from the mean electronic permittivity. The principal indices are listed lowest first, and the birefringence is their spread.", "Tensors have x along a and y in the plane of a and b, and a Born tensor is that of the atom at its site's listed position, with a row for each direction of the field. An element's sites are numbered in the structure's order.", "The listed frequencies are harmonic, at Γ and transverse, with each degenerate set given once. Stability away from Γ wasn't calculated.", "The static permittivity is for a cell that keeps its shape, so it leaves out any part from a piezoelectric strain.", "The remaining notes are on the crystal's structure and ground state.", "In our tests on oxides, the gap in r²SCAN with a U missed measured ones by 0.5 eV on average, and was about as often too wide as too narrow.", "r²SCAN+U can choose the wrong magnetic order, or give one to a crystal that really has none."], "caution": "The crystal's structure or ground state is in some doubt; see the notes after the results.", "structure": {"cell": {"a": 4.993, "b": 7.606, "c": 7.633, "alpha": 89.37, "beta": 88.82, "gamma": 90.07}, "sites": [["Ca", "1a", 0, 0, 0], ["Ca", "1a", -0.001, 0.823, 0.5316], ["Ca", "1a", 0.0293, 0.5119, 0.8642], ["Ca", "1a", 0.9873, 0.3229, 0.3255], ["Al", "1a", 0.4678, 0.2997, 0.0371], ["Al", "1a", 0.5032, 0.1399, 0.683], ["Al", "1a", 0.509, 0.6645, 0.1741], ["Cr", "1a", 0.5453, 0.5169, 0.5474], ["Si", "1a", 0.4488, 0.0108, 0.3258], ["B", "1a", 0.5637, 0.8014, 0.8301], ["O", "1a", 0.2056, 0.5199, 0.5446], ["O", "1a", 0.2804, 0.8043, 0.8314], ["O", "1a", 0.3072, 0.492, 0.1086], ["O", "1a", 0.3021, 0.0642, 0.512], ["O", "1a", 0.3105, 0.2431, 0.8431], ["O", "1a", 0.308, 0.8237, 0.2784], ["O", "1a", 0.3219, 0.1471, 0.1849], ["O", "1a", 0.6854, 0.6574, 0.7069], ["O", "1a", 0.6962, 0.7568, 0.9997], ["O", "1a", 0.7013, 0.9667, 0.7616], ["O", "1a", 0.7008, 0.3077, 0.5795], ["O", "1a", 0.716, 0.5866, 0.3465], ["O", "1a", 0.7687, 0.0105, 0.3266], ["O", "1a", 0.8097, 0.2994, 0.0411]], "relaxed_in": "r²SCAN+U (U = 1 eV on Cr)", "starting_structure": "a calculated one from the Materials Project"}, "values": {"static_permittivity": 10.1, "electronic_permittivity": 2.96, "ionic_permittivity": 7.09, "refractive_index": 1.72, "principal_refractive_indices": [1.712, 1.726, 1.728], "birefringence": 0.016, "reflectance_below_the_gap": 0.07, "electronic_polarisability_Å3_per_formula_unit": 27.4, "static_permittivity_tensor": [[8.49, -0.15, 0.29], [-0.15, 10.8, -0.1], [0.29, -0.1, 10.9]], "electronic_permittivity_tensor": [[2.98, 0, 0], [0, 2.96, 0.03], [0, 0.03, 2.95]], "born_charges_e": [{"site": "Ca1", "mean": 2.47, "tensor": [[2.54, 0.08, 0], [0.11, 2.52, 0.25], [0.07, 0.28, 2.35]]}, {"site": "Ca2", "mean": 2.43, "tensor": [[2.72, -0.17, -0.07], [0.15, 2.43, -0.26], [-0.09, -0.2, 2.13]]}, {"site": "Ca3", "mean": 2.41, "tensor": [[2.59, -0.06, -0.16], [-0.04, 2.21, -0.25], [0.14, -0.37, 2.42]]}, {"site": "Ca4", "mean": 2.43, "tensor": [[2.62, 0.1, 0.04], [-0.14, 2.24, 0.34], [-0.17, 0.32, 2.44]]}, {"site": "Al1", "mean": 2.42, "tensor": [[2.44, -0.02, 0], [0.03, 2.33, -0.02], [0.02, 0.04, 2.47]]}, {"site": "Al2", "mean": 2.72, "tensor": [[1.98, -0.07, 0.06], [0.27, 3.33, -0.28], [-0.04, 0.04, 2.84]]}, {"site": "Al3", "mean": 2.72, "tensor": [[2.01, 0.04, 0.01], [-0.14, 2.84, 0.04], [0.26, -0.19, 3.33]]}, {"site": "Cr", "mean": 3.28, "tensor": [[3.89, -0.03, 0.02], [-0.06, 2.99, 0.01], [0.01, 0, 2.96]]}, {"site": "Si", "mean": 2.93, "tensor": [[2.88, -0.05, 0.03], [0.04, 3.03, 0.05], [0.03, -0.06, 2.87]]}, {"site": "B", "mean": 2.57, "tensor": [[2.37, 0.09, 0.06], [-0.19, 2.69, 0.13], [-0.18, 0.3, 2.64]]}, {"site": "O1", "mean": -1.83, "tensor": [[-3.1, 0.11, -0.03], [0.08, -1.16, -0.01], [-0.07, -0.05, -1.24]]}, {"site": "O2", "mean": -1.92, "tensor": [[-2.44, 0.06, 0.09], [0.12, -1.72, -0.08], [0.13, -0.08, -1.58]]}, {"site": "O3", "mean": -1.85, "tensor": [[-1.72, -0.12, -0.14], [-0.05, -1.96, -0.16], [-0.16, -0.12, -1.87]]}, {"site": "O4", "mean": -1.81, "tensor": [[-1.58, -0.14, -0.01], [-0.2, -1.71, -0.23], [0.08, -0.22, -2.12]]}, {"site": "O5", "mean": -1.82, "tensor": [[-1.59, 0.05, 0.15], [0.05, -1.84, -0.06], [0.08, -0.21, -2.04]]}, {"site": "O6", "mean": -1.79, "tensor": [[-1.52, 0.03, 0.1], [-0.06, -2.19, -0.29], [0.1, -0.15, -1.66]]}, {"site": "O7", "mean": -1.88, "tensor": [[-1.71, 0.11, -0.1], [0.12, -1.95, 0.49], [-0.11, 0.49, -1.96]]}, {"site": "O8", "mean": -2.02, "tensor": [[-1.69, -0.17, -0.2], [-0.16, -2.2, -0.86], [-0.21, -0.91, -2.16]]}, {"site": "O9", "mean": -1.97, "tensor": [[-1.62, -0.11, -0.14], [-0.05, -1.69, 0.1], [-0.18, 0.29, -2.59]]}, {"site": "O10", "mean": -1.95, "tensor": [[-1.66, -0.08, -0.03], [-0.15, -2.5, 0.34], [0, 0.12, -1.7]]}, {"site": "O11", "mean": -1.9, "tensor": [[-1.54, 0.36, 0.15], [0.23, -2.63, 0.37], [0.21, 0.19, -1.52]]}, {"site": "O12", "mean": -1.91, "tensor": [[-1.64, 0.01, 0.25], [0.08, -1.55, 0.25], [0.16, 0.34, -2.54]]}, {"site": "O13", "mean": -1.8, "tensor": [[-2.14, 0, -0.02], [0, -1.69, 0.06], [-0.04, 0.14, -1.58]]}, {"site": "O14", "mean": -1.94, "tensor": [[-2.08, -0.01, -0.04], [-0.04, -1.82, 0.08], [-0.03, 0.03, -1.91]]}], "infrared_active_frequencies_cm-1": [64, 93, 104, 119, 151, 157, 164, 169, 175, 181, 187, 190, 204, 209, 214, 221, 226, 234, 241, 243, 253, 259, 262, 271, 272, 282, 284, 284, 296, 303, 320, 327, 342, 352, 373, 381, 390, 421, 422, 434, 470, 487, 500, 512, 549, 568, 596, 632, 643, 654, 676, 690, 697, 708, 732, 746, 771, 789, 819, 825, 839, 865, 870, 911, 925, 957, 984, 1035, 1049], "permittivity_that_each_adds": [0.21, 0.11, 0.23, 0.17, 0.82, 0.01, 1.1, 0.12, 0.02, 0.04, 0.05, 0.17, 0.11, 0.09, 0.2, 0.05, 0.22, 0.03, 0.06, 0.1, 0.12, 0.21, 0.04, 0.24, 0.05, 0.1, 0.08, 0.22, 0.04, 0.12, 0.05, 0.06, 0.12, 0.02, 0.02, 0.05, 0.17, 0.18, 0.12, 0.08, 0.02, 0.02, 0.04, 0.06, 0.0, 0.0, 0.02, 0.03, 0.01, 0.03, 0.16, 0.02, 0.04, 0.02, 0.15, 0.02, 0.01, 0.05, 0.05, 0.09, 0.01, 0.03, 0.07, 0.01, 0.01, 0.02, 0.03, 0.01, 0.07], "other_optical_frequencies_cm-1": [], "highest_polar_longitudinal_frequency_cm-1": 1109}, "ground_state": {"method": "r²SCAN+U", "program": "dft", "energy_above_hull_meV_per_atom": 42, "magnetic_order": "ferromagnetic", "kind_of_order_is_decided_in_this_method": false}, "notes_on_the_results": {"notes": ["Of the 7.09 that the ions add to the mean permittivity, 1.10 comes from the vibration at 164 cm⁻¹ (kinetic energy 58% Ca and 27% O) and 0.82 from that at 151 cm⁻¹ (56% Ca and 33% O). The lowest vibration that adds 0.1 or more is at 64 cm⁻¹ (46% Ca and 46% O), and adds 0.21. The polar vibrations' mean frequency, weighted by what each adds and taken over inverse squares, is 177 cm⁻¹.", "The lowest optical vibration's kinetic energy is 46% Ca and 46% O, and the highest one's 70% B and 28% O.", "For comparison, the crystal was relaxed again and calculated wholly in PBEsol, with a U of 2.8 eV on Cr. Its volume there is 0.5% smaller. Its gap on the k-mesh is then 2.06 eV. That gives a mean electronic permittivity of 3.33 and a static one of 11.4, with the lowest vibration at 57 cm⁻¹. That relaxation, and any run in PBEsol with phonons or Berry phases, count in this record's times, but not in its values.", "The remaining notes are on the crystal's structure and ground state.", "The magnetic order is undecided, since the lowest states are too close to rank with confidence.", "The gap depends on the order: in r²SCAN+U and on the same k-points, another state, with opposed spins and no net moment, has a gap that is 0.16 eV wider."]}, "run_times": {"this_property": ["r²SCAN+U finite-difference Γ-point phonons with their ground state (24 atoms, 54 k-points, spin-polarised): 57 s on one H100 GPU.", "r²SCAN+U single point with Berry-phase polarisation, 145 runs (24 atoms, 96 k-points, spin-polarised): 47 s to 6.4 min each on 4 vCPUs, summing to 4.4 h.", "HSE06 single point (24 atoms, 18 k-points, spin-polarised): 4.7 min on 16 vCPUs (AMD EPYC).", "HSE06 DFPT permittivity and Born charges with their ground state (24 atoms, 18 k-points, further k-points of its own for the field's response, spin-polarised): 3.0 min on 32 vCPUs (AMD EPYC).", "PBEsol+U single point, 5 runs (24 atoms, spin-polarised): from 15 s (24 k-points, light settings) to 3.9 min (144 k-points) on 4 vCPUs, summing to 5.5 min.", "PBEsol+U search for the lowest filling of the orbitals, 2 runs (24 atoms, 8 k-points, spin-polarised, light settings): 11 to 19 s each on 4 vCPUs.", "PBEsol+U relaxation (24 atoms, 36 k-points, spin-polarised, 8 steps): 60 s on 4 vCPUs (AMD EPYC 9R45).", "PBEsol+U single point with band energies, 2 runs (24 atoms, 144 k-points, spin-polarised): 4.3 min (bands at 53 k-points) and 8.0 min (bands at 125 k-points) on 4 vCPUs (Intel Xeon).", "PBEsol+U DFPT Γ-point phonons, permittivity and Born charges with their ground state (24 atoms, 54 k-points, further k-points of its own for the field's response, spin-polarised): 3.3 min on 16 vCPUs (AMD EPYC).", "Together these used 23 vCPU-hours and 57 s of an H100."]}}